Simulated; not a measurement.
{"formula": "Li2Nb4O11", "space_group": "C2/c", "property": "refractive index and optical absorption", "method": {"name": "r²SCAN by independent particles, moved to HSE06's gap, without excitons, local fields, phonons or spin–orbit coupling", "program": "dft", "known_error": "In our tests on 54 crystals with direct gaps over 1.2 eV, it missed the refractive index measured below the gap by 3% on average, while Abbe numbers were about a quarter too high, and absorption near the edge was often only half the measured."}, "notes": ["The onsets share the error of HSE06's gap. In our tests on 35 oxides of early transition metals to which it gave over 4 eV, HSE06's gap was always wider than the measured one, mostly an edge of absorption, by 1.0 eV on average.", "Coordinates of k are in the reciprocal axes of the conventional cell.", "The remaining notes are on the crystal's structure and ground state.", "In a wide-gap oxide of Ti, V, Nb, Ta, Mo or W, the gap in r²SCAN is typically 0 to 15% below the measured edge of absorption, by our tests."], "values": {"refractive_index_at_long_wavelengths": 2.23, "electronic_permittivity": 4.95, "refractive_index_at_589_nm": 2.31, "refractive_index_at_589_nm_by_polarisation": {"along a": 2.26, "along b": 2.3, "perpendicular to the ab plane": 2.37}, "birefringence_at_long_wavelengths": 0.101, "birefringence_at_589_nm": 0.118, "abbe_number": 20, "onset_of_direct_absorption_at_1_per_μm_eV": 4.38, "onset_above_band_gap_eV": 0.25, "onset_of_direct_absorption_at_10_per_μm_eV": 4.55, "direct_absorption_at_589_nm_per_μm": 0, "efficiency_of_an_ideal_solar_cell_0.5_μm_thick_by_direct_absorption_percent": 0.0}, "structure": {"cell": {"a": 10.968, "b": 6.156, "c": 12.712, "beta": 106.84}, "sites": [["Li", "8f", 0.1075, 0.2563, 0.5588], ["Nb", "4c", 0.25, 0.25, 0], ["Nb", "4e", 0, 0.617, 0.25], ["Nb", "8f", 0.1755, 0.0749, 0.2486], ["O", "4e", 0, 0.9913, 0.25], ["O", "8f", 0.077, 0.3374, 0.9079], ["O", "8f", 0.1152, 0.3656, 0.2474], ["O", "8f", 0.1576, 0.2532, 0.7206], ["O", "8f", 0.1693, 0.0731, 0.0935], ["O", "8f", 0.2465, 0.0093, 0.4058]], "relaxed_in": "r²SCAN", "starting_structure": "a calculated one from the Materials Project"}, "ground_state": {"method": "r²SCAN", "program": "dft", "energy_above_hull_meV_per_atom": 47, "magnetic_order": "none"}, "notes_on_the_results": {"notes": ["Every transition is moved up by 0.99 eV, which makes the least direct gap 4.37 eV, as in HSE06. The band gap in HSE06 is 4.13 eV, and without phonons nothing is absorbed between the two.", "The transition across r²SCAN's least direct gap, at the zone-boundary point k = (0.5, 0.5, −0.5), is weak: its Kane energy 2|p|²/m is 0.06 eV, as a mean over polarisations. That is summed over the 2 transitions within about 0.03 eV of the lowest. The first transition at that point whose mean Kane energy is 1 eV or more lies 0.60 eV higher.", "The polarisations' onsets lie close together: their spread, from where one reaches 1 per μm to where all do, is 0.03 eV.", "Up to 11 eV, the mean ε₂, smoothed by 0.1 eV, has a peak of 9.7 at 5.4 eV."]}, "run_times": {"this_property": ["HSE06 single point with band energies (34 atoms, 15 k-points, bands at 6 k-points): 45 s on 16 vCPUs (AMD EPYC).", "r²SCAN single point with independent-particle optics, 2 runs (34 atoms, 50 k-points): 19 s (1 k-point for the optics, 91 empty bands) and 7.5 min (133 empty bands, k·p interpolation between the k-points) on 16 vCPUs (AMD EPYC).", "Together these used 2.3 vCPU-hours."]}}